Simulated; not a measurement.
{"formula": "CuAlSeS", "space_group": "I2_12_12_1", "property": "doping limits", "method": {"name": "r²SCAN supercells of the charged native defects, at one k-point, corrected for their size, and set against HSE06's band edges", "program": "VASP 6.6.1, with our DFT code for the band edges and the permittivity, and pydefect 0.10.1 for the correction", "known_error": "Where two crystals' limits differed by 0.75 eV or more, the one with the lower value had reached the higher measured carrier density in 26 of 26 p-type pairs, mostly against three oxides, and 36 of 47 n-type ones, and in wide gaps the limits can be too hopeful by 0.7 eV or more."}, "notes": ["The limits are from vacancies of Cu, Al, Se and S; interstitial Cu, Al, Se and S; the antisites S on Cu, S on Al, Se on Cu, Se on Al, Cu on S, Cu on Se, Al on S, Al on Se, Al on Cu and Cu on Al. Net charges are in brackets, with any spin. With its electrons paired, each is taken at its usual charges, or, if it has none, at growing charges of both signs, up to one that is too great for it, and beyond 4 only as far as its ions' full charges lead. Unpaired electrons are tried where one of those states has a level for them. A listed state needn't be the defect's stable one anywhere in the gap, and at a high charge may include carriers that the host traps beside it. The supercell has 48 atoms, and its images lie 10.2 Å apart. There, at one mean-value k-point, away from Γ, VASP relaxed 91 defect structures with PBEsol, and then, with r²SCAN, each defect's best at each charge that it held. A relaxation stops, often at its first step in the second functional, once it is predicted to gain under 4 meV more in the first or 8 meV in the second, and that gain is counted. One that runs out of steps may have up to 50 meV left. The size correction (after Kumagai and Oba) uses a static permittivity of 8.3 to 8.6 by axis.", "A limit is the Fermi level at which the first of these native defects costs nothing, and says nothing of whether a dopant dissolves or is shallow.", "The remaining notes are on the crystal's structure and ground state.", "r²SCAN puts Cu's and Ag's filled d levels too high, so such a compound's gap is typically 0.6 to 1.1 eV too narrow, and can close."], "values": {"host_band_gap_eV": 2.62, "p_type_limit_above_valence_band_eV": -0.13, "n_type_limit_below_conduction_band_eV": 1.21, "growth_for_these_limits": "the best for each doping"}, "structure": {"cell": {"a": 5.447, "b": 5.436, "c": 10.765}, "sites": [["Cu", "4c", 0, 0.25, 0.1395], ["Al", "4c", 0, 0.25, 0.6297], ["Se", "4b", 0.25, 0.4978, 0], ["S", "4a", 0.2614, 0, 0.25]], "relaxed_in": "r²SCAN", "starting_structure": "a calculated one from the Materials Project"}, "ground_state": {"method": "r²SCAN", "program": "our DFT code", "energy_above_hull_meV_per_atom": 9, "magnetic_order": "none"}, "notes_on_the_results": {"notes": ["Aligned by the mean electrostatic potential, HSE06's valence-band top lies 0.76 eV below r²SCAN's, and its conduction-band bottom 0.04 eV above r²SCAN's, whose gap is 1.83 eV with the supercell's settings. HSE06 can make a gap this wide too narrow, and both limits too hopeful. In our tests the limits were up to 0.7 eV too hopeful in main-group oxides and nitrides, and the gaps fell shortest in salts, while those of titanates and a tantalate were about right. The chemical potentials are bounded by the crystal's competing phases, calculated in our DFT code with r²SCAN at 0 K. Any lower form of its own formula is ignored. These energies put the crystal 9 meV per atom above its competing phases of other formulas, which is within the functional's error, so it is taken as level with them, which narrows the chemical potentials' range or fixes them.", "p-type limit: −0.13 eV, counted from the valence-band top into the gap, and so inside the band. Only with the Fermi level there would Al on Cu (2+) cost nothing. In a gap this wide, the error in that edge leaves it open whether p-type doping is hindered. This is with chemical potentials, counted from the elements at 0 K, of −0.43 eV for Cu, −2.59 eV for Al, 0.00 eV for Se and −0.44 eV for S, in equilibrium with elemental Se, solid CuAlS₂ from the Materials Project, solid CuAlSe₂ from the Materials Project and solid Cu₂AlSe₃ from OQMD. The limit depends on how stable solid Cu₂AlSe₃ really is, for which only a predicted structure was used.", "In that growth, with the Fermi level at the valence-band top, the formation energies, in the order in which the donors would pin it, are 0.25 eV for Al on Cu (2+), 0.96 eV for interstitial Cu (+), 3.04 eV for interstitial Al (3+), 2.10 eV for the S vacancy (2+), 2.19 eV for the Se vacancy (2+), 1.37 eV for Se on Al (+), 5.03 eV for Al on S (3+), 5.18 eV for Al on Se (3+), 3.57 eV for interstitial Al (2+, spin 1/2), 1.82 eV for Se on Cu (+), 2.18 eV for Al on Cu (+, spin 1/2), 2.33 eV for S on Al (+), 5.39 eV for Al on S (2+, spin 1/2), 5.53 eV for Al on Se (2+, spin 1/2), 3.06 eV for Cu on S (+), 3.09 eV for Cu on Se (+), 3.68 eV for the Se vacancy (+, spin 1/2), 3.68 eV for the S vacancy (+, spin 1/2), 5.56 eV for Al on Se (+) and 5.60 eV for Al on S (+). Al on Cu (2+) has 2 S at 2.30 Å and 2 Se at 2.38 Å, where Cu had 2 S at 2.30 Å and 2 Se at 2.43 Å.", "n-type limit: 1.21 eV, counted from the conduction-band bottom into the gap. With the Fermi level there, the Cu vacancy (−) costs nothing. This is with chemical potentials, counted from the elements at 0 K, of 0.00 eV for Cu, −2.06 eV for Al, −0.48 eV for Se and −0.91 eV for S, in equilibrium with elemental Cu, solid CuAlS₂ from the Materials Project, solid CuAlSe₂ from the Materials Project and solid Cu₃Se₂ from the Materials Project.", "In that growth, with the Fermi level at the conduction-band bottom, the formation energies, in the order in which the acceptors would pin it, are −1.21 eV for the Cu vacancy (−), −1.09 eV for Cu on Al (−, spin 1/2), −2.02 eV for Cu on Al (2−), −1.56 eV for the Al vacancy (3−), −0.13 eV for the Al vacancy (2−, spin 1/2), 1.27 eV for interstitial S (2−), 1.69 eV for the S vacancy (2−), 2.56 eV for the S vacancy (3−, spin 1/2), 1.75 eV for interstitial Se (2−), 1.96 eV for the Se vacancy (2−), 3.38 eV for Cu on Se (3−), 4.52 eV for Cu on Se (4−, spin 1/2), 4.01 eV for Cu on S (3−), 2.84 eV for Cu on S (2−, spin 1/2), 2.90 eV for Cu on Se (2−, spin 1/2), 1.66 eV for interstitial S (−, spin 1/2), 1.98 eV for the S vacancy (−, spin 1/2), 2.07 eV for the Se vacancy (−, spin 1/2), 6.35 eV for Al on S (3−), 6.45 eV for Al on Se (3−), 2.18 eV for interstitial Se (−, spin 1/2), 2.35 eV for Cu on Se (−), 2.37 eV for Cu on S (−), 5.44 eV for Al on S (2−, spin 1/2), 5.52 eV for Al on Se (2−, spin 1/2), 5.29 eV for Al on Se (−) and 5.30 eV for Al on S (−). Where a defect costs more at a greater charge, by these energies it never takes that charge with the Fermi level in the gap. Around the Cu vacancy (−), its 2 nearest S (at first 2.30 Å away) move by under 0.05 Å on average, and its 2 nearest Se (at first 2.43 Å away) move about 0.1 Å inwards.", "S on Cu (3+), S on Cu (+), S on Cu (2+), S on Al (3+), S on Al (2+), Se on Cu (3+), Se on Cu (2+), Se on Al (3+), Se on Al (2+), Cu on S (3+), Cu on S (2+), Cu on Se (3+), Cu on Se (2+), Al on S (5+), Al on S (4+), Al on Se (5+) and Al on Se (4+) are left out, since each doesn't hold that charge here, and takes electrons from the valence band or from distant atoms. Whether a defect holds a charge was tested only in PBEsol or r²SCAN, so a state that is left out might be held with the Fermi level between r²SCAN's band edge and HSE06's. The p-type limit lies beyond r²SCAN's own band edge, so such a state could pin the Fermi level sooner. A hole or an electron in a wide orbital that is made of a band's own states is taken to move with that band's edge from r²SCAN to HSE06. The formation energies above include that change, which is 0.76 eV for the Al vacancy (2−, spin 1/2)."]}, "run_times": {"this_property": ["Our DFT code, r²SCAN single point (8 atoms, 72 k-points): 6 s on 4 vCPUs (AMD EPYC 9R45).", "Our DFT code, HSE06 single point with band energies (8 atoms, 75 k-points, bands at 3 k-points): 55 s on 16 vCPUs (AMD EPYC).", "Our DFT code, r²SCAN single point with band energies (8 atoms, 128 k-points, bands at 4 k-points): 11 s on 4 vCPUs (AMD EPYC).", "Our DFT code, r²SCAN DFPT Γ-point phonons, permittivity and Born charges with their ground state (8 atoms, 96 k-points, further k-points of its own for the field's response): 32 s on 16 vCPUs (AMD EPYC).", "pydefect, finite-size charge corrections, 139 runs: 1 to 3 s each on 4 vCPUs (AMD EPYC), summing to 5.0 min.", "Its runs, timed or not, include those on the perfect crystal, and any on an element, but not those behind its hull of competing phases."]}}